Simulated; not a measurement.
{"formula": "Pm2GeCl2", "space_group": "R-3m", "property": "relaxed structure and formation energy", "method": {"name": "r²SCAN+rVV10", "program": "our DFT code", "known_error": "On layered crystals in our tests, it missed measured formation enthalpies by 0.08 eV per atom and volumes by 1.9% on average. Its competing phases and elements may have used any of our builds. Put on one zero, their energies agreed within 0.13 meV per atom in nine of ten, but about one magnetic run in fifty ended in another state."}, "notes": ["A learned potential took the relaxation's first steps, and DFT finished it. No distortion of lower symmetry was looked for, except any that an order of spins or orbitals brings, so the crystal may be unstable against one.", "The hull is built from a list of measured and predicted phases of these elements, in the same method. Most of those were relaxed by a learned potential and then loosely by DFT, which in a few left the potential's cell as it was.", "The density takes Pm's mass number as 145.", "The formation energy is relative to double hcp Pm, diamond Ge and Cl₂ molecules.", "Pm is calculated as trivalent, with its 4f electrons held in the core, so their moment and levels are left out. Its PAW file is pslibrary's, regenerated with an added f projector that was set by agreement with VASP.", "Promethium has no stable isotope, so this crystal is radioactive."], "caution": "Some of these results are doubtful; see the notes after them.", "structure": {"cell": {"a": 4.186, "c": 27.853}, "sites": [["Pm", "6c", 0, 0, 0.3933], ["Ge", "3a", 0, 0, 0], ["Cl", "6c", 0, 0, 0.217]], "relaxed_in": "r²SCAN+rVV10", "before_relaxation": {"source": "a calculated one from the Alexandria database", "space_group": "R-3m", "cell": {"a": 4.213, "c": 30.213}, "sites": [["Pm", "6c", 0, 0, 0.3889], ["Ge", "3a", 0, 0, 0], ["Cl", "6c", 0, 0, 0.2256]]}}, "values": {"formation_energy_eV_per_atom": -1.95, "energy_above_hull_meV_per_atom": 5, "band_gap_eV": 0.23, "gap_is_direct": false, "least_direct_gap_eV": 0.59, "density_g_per_cm3": 5.11, "volume_Å3_per_atom": 28.17, "magnetic_order_without_4f_moments": "none", "dimensions_of_bonding": 2, "is_polar": false, "nearest_neighbours_Å": {"Pm–Cl": 2.88, "Pm–Ge": 2.94}, "neighbours": {"Pm": "3 Cl at 2.88 Å and 3 Ge at 2.94 Å", "Ge": "6 Pm at 2.94 Å [octahedron]", "Cl": "3 Pm at 2.88 Å"}, "lowest_mixture_of_other_formulas": [{"formula": "PmCl3", "space_group": "P6_3/m", "share_of_atoms": 0.533, "formation_energy_eV_per_atom": -2.756, "structure_is_by_analogy": true}, {"formula": "Pm4Ge3", "space_group": "I-43d", "share_of_atoms": 0.467, "formation_energy_eV_per_atom": -0.993, "structure_is_by_analogy": true}], "energy_above_that_mixture_meV_per_atom": -17}, "notes_on_the_results": {"notes": ["With a gap as narrow as this crystal's, r²SCAN+rVV10 can put the wrong valley lowest, as it does in Ge.", "Through its 3 Cl, Pm shares corners with 6 Pm (Pm–Cl–Pm 93°). That count leaves out Ge.", "The strongest bonds, judged by their lengths, form layers, and the shortest contact between those is Cl–Cl at 3.70 Å.", "The crystal lies 5 meV per atom above another structure of this formula, one from Alexandria in space group P-3m1. That structure has a formation energy of −1.955 eV per atom and 27.8 Å³ per atom, and is listed with 5 atoms in its primitive cell. On its own mesh of k-points, that structure's gap is 0.2 eV in r²SCAN+rVV10 (a full calculation, which looks between those k-points, may find it up to 1 eV narrower, or closed).", "Holding 4f in the core leaves false steps in formation energy from one lanthanide to the next. The energy above the hull mostly cancels these steps. A frozen 4f shell overstates the lanthanides' contraction. In our r²SCAN tests against measured cells, insulators' volumes were typically 2% too large with Pr or Nd and 1 to 2% too small with Dy to Tm, against 0.5% too large with Y, La or Lu. Going by its neighbours Nd and Sm, Pm is probably divalent in salts such as its diiodide, but is held trivalent here. So this crystal may really lie above a mixture that holds Pm²⁺.", "No moments survive from a start with parallel spins.", "The band gap is indirect, from Γ to the zone-boundary point k = (0, 0.5, 1). The least direct gap lies at the zone-boundary point k = (0, 0.5, 1). Here k is in the reciprocal axes of the conventional cell.", "In r²SCAN+rVV10, a gap as narrow as this crystal's is often half the real one, or less."]}, "run_times": {"relaxation_and_ground_state": ["The learned potential PET-OMat, first guess at the structure, which DFT may not use (5 atoms): 8 s on 4 vCPUs (Intel Xeon).", "Our DFT code, r²SCAN+rVV10 single point, 4 runs (5 atoms): from 5 s (100 k-points, light settings) to 9 s (392 k-points) on 4 vCPUs (Intel Xeon), summing to 28 s.", "Our DFT code, r²SCAN+rVV10 relaxation, 2 runs (5 atoms): 12 s (121 k-points, 7 steps) and 12 s (196 k-points, 5 steps) on 4 vCPUs (Intel Xeon).", "Our DFT code, r²SCAN+rVV10 relaxation (5 atoms, 338 k-points, 5 steps): 8 s on 16 vCPUs (Intel Xeon).", "Our DFT code, r²SCAN+rVV10 single point with band energies, 2 runs (5 atoms, 200 k-points): 7 s (bands at 21 k-points) and 10 s (bands at 105 k-points) on 4 vCPUs (Intel Xeon).", "Together these used 7.3 vCPU-minutes."]}}